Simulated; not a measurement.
{"formula": "K", "space_group": "Im-3m", "property": "sound speeds, the Debye temperature, and rough estimates of the thermal conductivity", "method": {"name": "Christoffel's equation for sound, starting from the crystal as relaxed in r²SCAN", "program": "dft", "run_in": "r²SCAN", "by_quantity": ["Debye temperature, longitudinal speed of sound, transverse speed of sound: r²SCAN, from the elastic constants"], "in_general": "The elastic constants, from strained cells in the ground state's own method, give the speeds and the Debye temperature. Cahill's model gives the conductivity of a glass, and Slack's formula a rough one for the crystal, with no scattering calculated and the anharmonicity guessed from Poisson's ratio. In our test on 51 measured crystals, with r²SCAN's elastic constants, Slack's was typically off by a factor of 2.6, either way. The ground state's own program gives the stresses. Our own scripts fit the elastic constants to them, and apply the published formulas."}, "values": {"longitudinal_sound_speed_of_a_polycrystal_in_km/s": 2.47, "shear_sound_speed_of_a_polycrystal_in_km/s": 1.23, "Debye_mean_of_the_sound_speeds_in_km/s": 1.3, "highest_sound_speed_in_any_direction_in_km/s": 2.86, "lowest_sound_speed_in_any_direction_in_km/s": 0.69, "acoustic_impedance_of_a_polycrystal_in_MRayl": 2.1, "Debye_temperature_from_the_elastic_constants_in_K": 91, "least_lattice_thermal_conductivity_at_300_K_by_Cahill's_model_in_W/(m_K)": 0.15, "lattice_thermal_conductivity_at_300_K_by_Slack's_formula_in_W/(m_K)": null}, "structure": {"cell": {"a": 5.346}, "sites": [["K", "2a", 0, 0, 0]], "relaxed_in": "r²SCAN", "starting_structure": "a measured one from the Crystallography Open Database"}, "notes_on_the_results": {"notes": ["Sound, from the elastic constants by the DFT code's r²SCAN: in a polycrystal 2.47 km/s lengthwise and 1.23 in shear, from a bulk modulus of 3.5 GPa, a shear modulus of 1.3 GPa and a density of 0.85 g/cm³. Its acoustic impedance is 2.1 MRayl.", "The three waves' speeds in km/s are 2.17, 1.75 and 1.75 along a. Over all directions they range from 0.69 to 2.86.", "Debye temperature: 91 K, from a mean speed of 1.30 km/s, which is over the single crystal's directions and weights the slowest waves most.", "Cahill's model gives 0.15 W/(m K) at 300 K for the conductivity that its lattice would have as a glass, which is roughly the least that it could have.", "In r²SCAN it is a metal, whose electrons carry and scatter heat, so Slack's estimate is left out."]}, "run_times": {"this_calculation": ["r²SCAN relaxation in a fixed cell for the elastic constants, 2 runs (1 atom, 18×18×18 k-mesh, 1 step): 4 to 9 s each on 16 vCPUs (AMD EPYC)."]}}